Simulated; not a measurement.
{"formula": "Ta4Cr2C3P3", "space_group": "C2/c", "property": "relaxed structure and formation energy", "method": {"name": "r²SCAN", "program": "dft", "known_error": "On magnetic metals in our tests, it missed measured formation enthalpies by 0.08 eV per atom and volumes by 2% on average. Its competing phases and elements may have used any of our builds. Put on one zero, their energies agreed within 0.13 meV per atom in nine of ten, but about one magnetic run in fifty ended in another state."}, "notes": ["A learned potential took the relaxation's first steps, and DFT finished it. No distortion of lower symmetry was looked for, except any that an order of spins or orbitals brings, so the crystal may be unstable against one.", "The values with spin–orbit coupling rest on a further run, with no atom moved and the spins started along c. All the others leave it out.", "The hull is built from a list of measured and predicted phases of these elements, in the same method. Most of those were relaxed by a learned potential and then loosely by DFT, which in a few left the potential's cell as it was.", "In our tests the cohesive energies of 22 transition metals missed by 0.4 eV per atom on average, and a compound carries its elements' errors in proportion.", "The states at the Fermi level are averaged over about 0.1 eV.", "A label such as Ta1 counts that element's sites, in the structure's order.", "Our list of phases has no other structure of this formula, so none was compared.", "r²SCAN puts the magnetic metals Cr, Fe and Co too low in energy beside many of their compounds, so one that has been made can seem unstable, most of all where that element is among its competing phases. In our tests, the formation energies of CoSb, Co₂P, Zr₂Co, HfCo₂, FeGe, FeSi and Cr₃Si lay about 0.1 to 0.2 eV per atom above measured ones, but those of Pt's alloys with Cr or Fe (CrPt₃, FePt, FePt₃ and Fe₃Pt) lay about as far below.", "r²SCAN can give a metal moments that are too large, or that the real one lacks, and can choose the wrong order."], "values": {"formation_energy_eV_per_atom": -0.631, "energy_above_hull_meV_per_atom": 74, "cohesive_energy_eV_per_atom": 6.61, "band_gap_eV": 0.0, "states_at_fermi_level_per_eV_per_atom": 0.32, "unenhanced_sommerfeld_coefficient_mJ_per_K2_per_mol_of_atoms": 0.76, "density_g_per_cm3": 10.34, "volume_Å3_per_atom": 12.81, "magnetic_order": "ferromagnetic", "kind_of_order_is_decided_in_this_method": true, "net_moment_μB_per_formula_unit": 4.52, "formation_energy_with_spin_orbit_eV_per_atom": -0.628, "band_gap_with_spin_orbit_eV": 0.0, "states_at_fermi_level_with_spin_orbit_per_eV_per_atom": 0.31, "dimensions_of_bonding": 3, "is_polar": false, "nearest_neighbours_Å": {"Cr–C": 2.17, "Ta–C": 2.17, "Cr–P": 2.41}, "neighbours": {"Ta1 and Ta2": "3 C at 2.17 to 2.24 Å, 3 P at 2.53 to 2.58 Å, 4 Cr at 2.94 to 3.27 Å and 6 Ta at 2.99 to 3.39 Å [TaC₃P₃ octahedron, angles 80 to 96°]", "Cr": "3 C (2 at 2.17 and 1 at 2.21 Å), 3 P (1 at 2.41 and 2 at 2.44 Å), 1 Cr at 2.94 Å and 8 Ta at 2.94 to 3.27 Å [CrC₃P₃ octahedron, angles 77 to 95°]", "C1": "4 Ta at 2.17 Å and 2 Cr at 2.21 Å", "C2": "4 Ta (2 at 2.17 and 2 at 2.24 Å) and 2 Cr at 2.17 Å", "P1 and P2": "2 Cr at 2.41 to 2.44 Å and 4 Ta at 2.53 to 2.58 Å"}, "lowest_mixture_of_other_formulas": [{"formula": "TaC", "space_group": "Fm-3m", "share_of_atoms": 0.5, "formation_energy_eV_per_atom": -0.688, "structure_is_from": "the Materials Project"}, {"formula": "CrP", "space_group": "Pnma", "share_of_atoms": 0.333, "formation_energy_eV_per_atom": -0.571, "structure_is_from": "the Materials Project"}, {"formula": "TaP", "space_group": "I4_1md", "share_of_atoms": 0.167, "formation_energy_eV_per_atom": -1.028, "structure_is_from": "the Materials Project"}], "energy_above_that_mixture_meV_per_atom": 74}, "structure": {"cell": {"a": 9.668, "b": 5.588, "c": 11.834, "beta": 105.97}, "sites": [["Ta", "8f", 0.1172, 0.092, 0.1013], ["Ta", "8f", 0.2202, 0.0797, 0.3988], ["Cr", "8f", 0.0469, 0.4182, 0.8986], ["C", "4c", 0.25, 0.25, 0], ["C", "8f", 0.0828, 0.2524, 0.5], ["P", "4e", 0, 0.8973, 0.25], ["P", "8f", 0.156, 0.4274, 0.2501]], "relaxed_in": "r²SCAN", "before_relaxation": {"source": "a calculated one from the Open Quantum Materials Database", "space_group": "C2/c", "cell": {"a": 9.626, "b": 5.538, "c": 11.794, "beta": 105.67}, "sites": [["Ta", "8f", 0.1174, 0.089, 0.1028], ["Ta", "8f", 0.2184, 0.0795, 0.3974], ["Cr", "8f", 0.0467, 0.422, 0.9092], ["C", "4c", 0.25, 0.25, 0], ["C", "8f", 0.083, 0.2519, 0.4999], ["P", "4e", 0, 0.8823, 0.25], ["P", "8f", 0.1494, 0.4337, 0.2501]]}}, "notes_on_the_results": {"notes": ["Through its 3 C and 3 P, each Ta shares a face with 1 Ta, edges with 5 Ta and 4 Cr, and corners with 5 Ta (Ta–C/P–Ta 130 to 180°) and 4 Cr. Through its 3 C and 3 P, Cr shares a face with 1 Cr, edges with 8 Ta and 1 Cr, and corners with 8 Ta and 1 Cr (Cr–C–Cr 180°).", "The formation energy is relative to bcc Ta, antiferromagnetic bcc Cr, graphite and black P (measured enthalpies usually start from red P or else from white P, which lies higher)."]}, "run_times": {"relaxation_and_ground_state": ["The learned potential PET-OMat, first guess at the structure, which DFT may not use (24 atoms): 7 s on 4 vCPUs (Intel Xeon).", "r²SCAN single point (24 atoms, 36 k-points, spin-polarised): 44 s on 4 vCPUs (Intel Xeon).", "r²SCAN single point, 20 runs: from 12 s (24 atoms, 144 k-points, light settings) to 3.6 min (48 atoms, 192 k-points, spin-polarised) on 16 vCPUs, summing to 26 min.", "r²SCAN relaxation, 4 runs (spin-polarised): from 65 s (24 atoms, 144 k-points, 7 steps) to 2.3 min (48 atoms, 72 k-points, 5 steps) on 16 vCPUs (Intel Xeon), summing to 7.1 min.", "r²SCAN single point with band energies (24 atoms, 384 k-points, bands at 219 k-points, spin-polarised): 2.7 min on 16 vCPUs (Intel Xeon).", "r²SCAN single point with density of states (24 atoms, 64 k-points, 512-point k-mesh for the density of states, spin-polarised): 57 s on 16 vCPUs (Intel Xeon).", "r²SCAN+SOC single point with density of states (24 atoms, 64 k-points, 512-point k-mesh for the density of states): 3.0 min on 16 vCPUs (Intel Xeon).", "Together these used 11 vCPU-hours."]}}